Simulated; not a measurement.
{"property": "adsorption energy", "adsorbate": "NH2", "adsorbate_name": "amino radical", "adsorbate_formula": "H2N", "surface": "bare MgO(100)", "series": ["Adsorption of NHx on bare MgO(100), changing the number of H", "Adsorption of the radicals CH3, NH2, OH and F on bare MgO(100), changing the element", "Adsorption of NH2 on bare oxides, changing the oxide"], "definition": "The energy of the slab with one adsorbate, less those of the relaxed clean slab and the free adsorbate, so that a negative one means binding. It has no zero-point, thermal or spin–orbit term.", "method": "Plane-wave PAW DFT, with a dipole correction and Gaussian smearing of 0.01 eV, extrapolated to none. r²SCAN+rVV10 relaxed the slabs at a cutoff of 570 eV with the Γ point. rev-vdW-DF2, RPBE-D3, HSE06-D3 and ωB97M-V are self-consistent single points on those structures, at 510 eV (570 for ωB97M-V). D3 is the dftd3 library's, with zero damping for RPBE and Becke–Johnson damping for HSE06. The free adsorbate is in a box, at Γ. The DFT code's cutoffs are the middle of a smooth edge, and its single points have its search for lower electronic states. Its runs with the adsorbate are spin-polarised, with the total moment held.", "slab": "The slab was cut from the bulk crystal, with 3 planes, of which the lowest is held. Its back is bare and relaxed. Its cell has 48 Mg and 48 O, and one adsorbate on one side, which is 0.71 per nm².", "search": "The learned potential PET-MAD with D3 proposed poses from 80 starts and 24 further moves. DFT took a few steps in 6 trials, and went on to relax 4. The search was for the whole molecule, and didn't look for its reactions, whose products may lie much lower. Starts were put in contact, so a barrier may lie between the gas and a structure here.", "known_errors": "Against 25 measured energies of small molecules on bare MgO, TiO₂ and ZnO, r²SCAN+rVV10 passed our check. It missed them by 0.12 eV on average (20% of their mean), always binding too strongly, and changes between like cases by 0.08 eV (23%). The other methods' errors in the energies were 9% in rev-vdW-DF2, 17% in RPBE-D3, 24% in HSE06-D3 and 19% in ωB97M-V. None of those adsorbates was a radical or a reactive fragment, so this case counts as unchecked. In 76 adsorptions of molecules on silicon and, less often, its oxide and nitride, mostly weak ones, the mean differences from our values corrected to CCSD(T) were 8% (0.05 eV) for r²SCAN+rVV10, 10% for rev-vdW-DF2, 12% for ωB97M-V, 15% for RPBE-D3 and 17% for HSE06-D3. In 70 random cases, two searches that were at least as thorough as this one differed by over 0.05 eV in five (by up to 1.2 eV, or about 50%), and in a sixth only one of them found a minimum with the molecule whole. So a lower structure is missed in a few per cent or more. In 25 cases, 1.3 to 2 times the area moved the energy by 0.02 eV on average (1%), and 0.19 at most. In 27 cases on nine crystalline faces, a slab half as thick again moved it by 0.01 eV on average (1%) and 0.08 at most, but on rutile TiO₂(110) the thickness moved it by up to 0.3 eV (12%).", "adsorption_energy_eV": {"r²SCAN+rVV10": -0.68, "rev-vdW-DF2": -0.72, "RPBE-D3": -0.7, "HSE06-D3": -0.6, "ωB97M-V": -0.52}, "agreement": "The 5 functionals agree on the sign. They span 0.20 eV, or 29% of r²SCAN+rVV10's value.", "in_r²SCAN+rVV10": {"geometry": {"about": "A bond here is a distance within 0.4 Å of the sum of two covalent radii, or 0.3 Å with H.", "binding": "Its N is bonded to 1 Mg of the surface.", "bonds_to_the_surface": {"adsorbate N (which had bonds to 2 H) to surface Mg (which had bonds to 5 O)": {"ang": [2.16], "bond_index_ICOBI": [0.15]}}, "height_of_its_lowest_N_over_the_outermost_Mg_and_O_ang": 2.16, "its_most_changed_bonds_free_and_adsorbed_ang": {"N–H": [[1.026, 1.021], [1.026, 1.021]]}, "angles_free_and_adsorbed_deg": {"at its bonded N": [[102.8], [105.6]]}, "largest_move_in_the_slab_but_for_H_ang": {"Mg": 0.13}, "shortest_distance_to_its_periodic_images_ang": 10.77}, "parts_of_the_energy_eV": {"straining_the_slab": 0.11, "straining_the_adsorbate": 0.01, "joining_the_two_in_those_shapes": -0.8}, "rVV10's_term_within_the_whole_eV": -0.1, "bader_charges_e": {"net_on_the_adsorbate's_atoms": -0.16, "at_its_closest_bonds_before_and_after": {"adsorbate N (which had bonds to 2 H)": [-0.67, -0.86], "surface Mg (which had bonds to 5 O)": [1.74, 1.75]}}, "dipole_of_the_free_adsorbate_debye": 1.77, "shift_of_the_vacuum_level_on_adsorption_eV": -0.22, "moments_muB": {"free_adsorbate": 1.0, "clean_slab": 0.0, "slab_with_the_adsorbate": 1.0, "of_which_on_the_adsorbate_by_hirshfeld": 0.79}, "vibrations": {"about": "Harmonic and unscaled. The slab is fixed but for atoms bonded to the adsorbate (unless 6.5 or more times as heavy as their partner), so some modes are partly the slab's. The zero-point change is with all of it fixed. The adsorbed list has only modes with over 12% of their kinetic energy on the adsorbate. Modes against the surface are rough, and those under 100 cm⁻¹ aren't listed.", "free_per_cm": [3455, 3361, 1531], "adsorbed_per_cm": [3518, 3418, 1528, 564, 422, 392, 322, 248, 210, 107], "change_of_zero_point_energy_on_adsorption_eV": 0.11}, "other_relaxed_structures": [{"binding": "Its N is bonded to 1 Mg of the surface.", "closest_bonds": ["adsorbate N (which had bonds to 2 H) to surface Mg (which had bonds to 5 O), 2.16 Å"], "energy_from_the_same_zero_eV": -0.63}], "structure": {"about": "In Å, from the slab's nearest atom, with z along the outward normal.", "cell_ang": [[11.866, 0.0, 0.0], [0.0, 11.866, 0.0], [0.0, 0.0, 21.0]], "adsorbate": ["N 0.46 0.46 2.06", "H 1.33 0.18 2.51", "H 0.19 1.33 2.51"], "nearest_atoms_of_the_slab": ["Mg 0.00 0.00 0.00", "O 1.53 1.53 -0.07", "O 1.52 -1.48 -0.10", "O -1.48 1.52 -0.10", "Mg 2.99 0.01 -0.14", "Mg 0.01 2.99 -0.14", "O -1.48 -1.48 -0.09", "Mg 0.02 -2.95 -0.13", "Mg -2.95 0.02 -0.13", "Mg 3.00 3.00 -0.13"]}}, "orbital_levels_from_the_vacuum_eV": {"about": "A thin slab's edges differ from a thick crystal's, and may be those of either face. An empty level within 1.2 eV of the vacuum is left out.", "r²SCAN+rVV10": {"clean_slab_over_the_whole_zone": {"highest_filled": -5.45, "lowest_empty": -1.36}, "free_adsorbate": {"highest_filled": -7.51, "lowest_empty": -3.56}, "with_the_adsorbate_on_the_mesh": {"highest_filled": -5.22, "lowest_empty": -3.62, "shares_of_those_on_the_adsorbate": [0.0, 0.78]}}, "HSE06": {"clean_slab_over_the_whole_zone": {"highest_filled": -6.1, "lowest_empty": -1.22}, "free_adsorbate": {"highest_filled": -8.4, "lowest_empty": -3.23}, "with_the_adsorbate_on_the_mesh": {"highest_filled": -5.84, "lowest_empty": -3.22, "shares_of_those_on_the_adsorbate": [0.0, 0.8]}}}, "runs_below": "They are those on the slab with its adsorbate, and any that ran out of memory. The references' had like inputs, and are left out with their warnings. The first steps were stopped after six on purpose, which the DFT code can call a failure.", "run_times": ["search for poses with the learned potential PET-MAD-S 1.6.0 and D3 (99 atoms): 388 s on 16 vCPUs (AMD EPYC).", "r²SCAN+rVV10 first steps from several poses in the DFT code, 2 runs (99 atoms): 178 to 593 s each on 8 vCPUs (AMD EPYC).", "r²SCAN+rVV10 relaxation, 4 runs (99 atoms): 50 to 286 s each on 8 vCPUs (AMD EPYC).", "r²SCAN+rVV10 forces at displaced structures, for vibrations, in the DFT code (99 atoms): 991 s on 8 vCPUs (AMD EPYC).", "r²SCAN+rVV10 single point, 2 runs (99 atoms): 306 to 329 s each on 8 vCPUs (Intel Xeon).", "rev-vdW-DF2 and RPBE single points (99 atoms): 158 s on 8 vCPUs (AMD EPYC).", "HSE06 single point (99 atoms): 20 s on one H200.", "ωB97M-V single point (99 atoms): 37 s on one H200."]}